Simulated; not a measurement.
{"reaction": "SrCp2 + NH3 → SrCp(NH2) + CpH", "what": "Exchange of Cp in bis(cyclopentadienyl)strontium with NH3, in the gas", "ligands": {"Cp": "cyclopentadienyl", "NH2": "amido"}, "about": "Each species is calculated as one uncharged molecule in vacuum, in its lowest form found, whatever its form in a real solid, liquid or vapour. Molecules are chosen to fill series, and some have never been made.", "series": ["Exchange of Cp in MCp2 with NH3, in the gas", "Exchange of Cp in SrCp2 with a co-reactant, in the gas"], "method": {"program": "The DFT code, in Gaussian basis sets, with all electrons and scalar relativity (X2C).", "structures": "Shapes, conformers and spins were searched with the learned potential OrbMol-v2. The lowest few of each spin were then relaxed in PBE0-D3(BJ), which also gave the harmonic vibrations. That used x2c-TZVPPall on C and H, and the energies' basis on other atoms.", "energies": "Single points on those structures, each with a search for lower electronic states, in x2c-TZVPPall (quadruple zeta from K on) with added diffuse functions, and with no counterpoise correction. Open shells are unrestricted, and so is a singlet where that lowers it. Each species has the spin that is lowest in ωB97M-V, which is the main method. ωB97M(2) is a double hybrid.", "CCSD(T)": "On restricted Hartree–Fock orbitals, in x2c-TZVPPall, plus MP2's change on going to x2c-QZVPPall with added diffuse functions. Hf to Hg instead have cc-pwCVTZ-PP and cc-pwCVQZ-PP, with core potentials. The valence is correlated, with any shells just under it, and the rest is frozen. It isn't extrapolated to a complete basis.", "thermal_terms": "An ideal gas at 1 bar, of rigid rotors with PBE0-D3(BJ)'s unscaled harmonic vibrations. The entropy of modes under about 100 cm⁻¹ is damped by Grimme's formula. Only one conformer counts, so entropies and free energies of floppy molecules are rough. All the methods share these terms, and the spin–orbit shift.", "charges_and_bond_orders": "Intrinsic charges and spin populations come from the DFT code's own form of intrinsic atomic orbitals, and bond orders are Wiberg–Mayer indices in similar orbitals.", "spin_orbit_coupling": "Its shift is that of self-consistent two-component PBE0, in a triple-zeta basis with spin–orbit core potentials on heavy atoms. A light degenerate radical has its first-order lowering instead, and a free F, Cl or Br atom has its hydride's shift plus that lowering (an atom's from the DFT code's built-in PBE atom)."}, "check_against_measurements": "This reaction counts as unchecked, as the check had too few cases like it. On 30 measured exchange enthalpies (nearly all the mean, per ligand, of replacing all of a centre's halides, methyls or hydrides with HF or water), ωB97M-V is off by a mean of 5 kJ/mol (11%), and passes the marks that were set beforehand.", "check_of_the_search": "Of 139 random reactions that were searched again, with 2.5 times the effort and other random starts, 0 of 263 species and 2 of 32 saddles came out over 4 kJ/mol lower. The largest fall in a barrier was 41 kJ/mol (13%). The reaction enthalpies moved by a mean of 0.1 kJ/mol (0.04%). That leaves out 1 whose repeat hadn't ended.", "products_less_reactants": {"enthalpy_at_298_K_kJ_per_mol": {"ωB97M-V": 156.4, "PBE0-D3(BJ)": 158.1, "r²SCAN-D4": 156.6, "ωB97M(2)": 160.6, "CCSD(T)": 157.6}, "its_parts_kJ_per_mol": {"ωB97M-V electronic energy": 162.4, "spin–orbit shift": 0.0, "PBE0-D3(BJ) zero-point energy": -4.8, "heating to 298 K": -1.1}, "ωB97M-V_Gibbs_energy_at_1_bar_kJ_per_mol": {"298 K": 141, "500 K": 130, "700 K": 120}, "D3(BJ)_dispersion's_part_of_PBE0's_value_kJ_per_mol": 4.3}, "barrier": {"path": "One step, in the reactant's spin, in which one molecule of the co-reactant binds to the centre, and passes a hydrogen to the leaving ligand's donor atom. No other mechanism was searched, and one may be faster. Any complex of the two reactants isn't calculated here. Where a Lewis acid meets a base such as NH3 or H2O, the barrier from their complex can be higher by 100 kJ/mol or more.", "search": "It's the lowest found in 24 tries with the learned potential OrbMol-v2, refined in ωB97M-V. Only the potential's own saddle, which lies close by, was followed downhill to both sides.", "check_against_measurements": "This kind of step is unchecked, as the check had no such case. A check on 9 measured activation energies (of β-hydride elimination from alkyls of B, Al and Ga, and of the decay of SiH4, Si2H6 and GeH4) missed its marks, as only 5 gave a saddle in PBE0. With ωB97M-V added for such saddles, 9 of the same cases give one, and ωB97M-V is off by a mean of 10 kJ/mol (6.3%), and most on Si2H6, whose saddle lies under its products. Its changes between like molecules are 83% off, and too few are clear for a verdict.", "notes": ["PBE0-D3(BJ) gave no saddle here that could be followed down to both sides, so for this barrier the structures and vibrations of the saddle and the reactants are ωB97M-V's.", "In enthalpy the saddle lies below the separate products, so parting those takes more than this barrier."], "from_the_separate_reactants_to_the_saddle_without_tunnelling": {"enthalpy_at_298_K_kJ_per_mol": {"ωB97M-V": 96.0, "PBE0-D3(BJ)": 85.0, "r²SCAN-D4": 72.9, "ωB97M(2)": 96.7, "CCSD(T)": 90.0}, "agreement": "The 5 values agree on its sign. They span 24 kJ/mol, or 25% of ωB97M-V's.", "its_parts_kJ_per_mol": {"ωB97M-V electronic energy": 107.5, "spin–orbit shift": 0.0, "ωB97M-V zero-point energy": -8.6, "heating to 298 K": -2.9}, "ωB97M-V_entropy_at_298_K_J_per_mol_K": -138, "ωB97M-V_Gibbs_energy_at_1_bar_kJ_per_mol": {"298 K": 137, "500 K": 166, "700 K": 194}, "D3(BJ)_dispersion's_part_of_PBE0's_value_kJ_per_mol": -11.9}, "saddle_in_ωB97M-V_with_PBE0's_charges_and_orders": {"imaginary_wavenumber_cm⁻¹": 554, "breaking": [{"bond": "N–H", "length_Å": 1.656, "order": 0.28}, {"bond": "Sr–C", "length_Å": 3.017, "order": 0.0}], "forming": [{"bond": "C–H", "length_Å": 1.234, "order": 0.6}, {"bond": "Sr–N", "length_Å": 2.442, "order": 0.23}], "moving_hydrogen's_intrinsic_charge_e": 0.2, "centre's_intrinsic_charge_e": 1.86, "atoms_Å": "Sr 0.000 0.000 0.000; C 1.639 1.586 -1.671; C 2.021 1.914 -0.354; C 2.658 0.786 0.209; C 2.665 -0.239 -0.760; C 2.033 0.256 -1.922; H 1.159 2.249 -2.376; H 1.897 2.875 0.123; H 3.103 0.732 1.192; H 3.118 -1.213 -0.649; H 1.918 -0.274 -2.856; C -3.010 -0.129 -0.165; C -2.730 1.311 -0.060; C -2.103 1.736 -1.192; C -2.002 0.615 -2.110; C -2.568 -0.476 -1.524; H -3.991 -0.479 0.153; H -2.968 1.919 0.801; H -1.739 2.733 -1.386; H -1.550 0.655 -3.090; H -2.662 -1.457 -1.967; N -1.156 -1.400 1.633; H -2.316 -0.735 0.655; H -1.233 -2.412 1.613; H -1.384 -1.156 2.592"}}, "rates": {"method": "Transition-state theory for this one path, with no tunnelling or recrossing, for a free precursor molecule in 100 Pa of the co-reactant. It's capped where the step or its reverse would outrun the collisions of hard spheres 5 Å across. Where the two bind by over about 90 kJ/mol, most of the precursor can be held as their complex, and reacts more slowly than this. It's the forward rate alone, in the high-pressure limit, so a small molecule at a reactor's pressure can be far slower, and a surface far faster. The rates aren't checked against measurements, and an error of 10 kJ/mol changes one 8-fold at 300 °C. The methods share their entropies, whose error can be tenfold too, and isn't in the spread.", "200 °C": {"log10_of_the_rate_per_s": {"ωB97M-V": -7.9, "PBE0-D3(BJ)": -8.0, "r²SCAN-D4": -7.8, "ωB97M(2)": -8.3, "CCSD(T)": -7.9}, "spread_across_methods_in_powers_of_ten": 0.4, "in_ωB97M-V": {"set_by": "the saddle", "ΔH_kJ_per_mol": 97, "log10_of_the_prefactor_of_exp(−ΔH/RT)_per_s": 2.8}}, "300 °C": {"log10_of_the_rate_per_s": {"ωB97M-V": -6.0, "PBE0-D3(BJ)": -5.0, "r²SCAN-D4": -4.9, "ωB97M(2)": -6.1, "CCSD(T)": -5.4}, "spread_across_methods_in_powers_of_ten": 1.2, "in_ωB97M-V": {"set_by": "the saddle", "ΔH_kJ_per_mol": 98, "log10_of_the_prefactor_of_exp(−ΔH/RT)_per_s": 3.0}}, "400 °C": {"log10_of_the_rate_per_s": {"ωB97M-V": -4.6, "PBE0-D3(BJ)": -3.8, "r²SCAN-D4": -2.8, "ωB97M(2)": -4.7, "CCSD(T)": -4.2}, "spread_across_methods_in_powers_of_ten": 1.8, "in_ωB97M-V": {"set_by": "the saddle", "ΔH_kJ_per_mol": 99, "log10_of_the_prefactor_of_exp(−ΔH/RT)_per_s": 3.1}}}, "species": [{"species": "SrCp2", "name": "bis(cyclopentadienyl)strontium", "formula": "C10H10Sr", "spin": "singlet", "starts_relaxed": {"by the learned potential": 32, "by DFT, until clearly higher": 1}, "in_PBE0-D3(BJ)": {"bonds_to_the_centre": [{"ligand": "Cp", "count": 2, "binds": "by 5 of its 5 possible donor atoms", "distances_Å": {"Sr–C": [2.783, 2.783, 2.783, 2.784, 2.784]}, "sum_of_those_bonds'_orders": 0.35, "ligand's_intrinsic_charge_e": -0.96}], "angles_degrees": {"Cp–Sr–Cp": [178]}, "centre's_charge_e": {"intrinsic": 1.91, "Bader": 1.53}, "dipole_moment_D": 0.21, "highest_filled_level_eV": -6.09, "orbital_gap_eV": 5.17, "zero_point_energy_kJ_per_mol": 434.3, "entropy_at_298_K_J_per_mol_K": 426, "strongest_harmonic_infrared_bands_[cm⁻¹,km/mol]": [[276, 85], [770, 461], [1034, 97], [1160, 5], [3228, 41]], "atoms_Å": "Sr 0.000 0.000 0.000; C 2.584 0.719 -0.744; C 2.500 1.054 0.623; C 2.423 -0.145 1.362; C 2.460 -1.221 0.452; C 2.560 -0.688 -0.850; H 2.699 1.415 -1.563; H 2.539 2.053 1.036; H 2.394 -0.226 2.441; H 2.464 -2.271 0.710; H 2.653 -1.258 -1.764; C -2.542 -0.813 0.788; C -2.557 0.590 0.925; C -2.505 1.154 -0.366; C -2.458 0.100 -1.301; C -2.481 -1.117 -0.588; H -2.615 -1.531 1.594; H -2.646 1.137 1.854; H -2.548 2.209 -0.601; H -2.458 0.205 -2.378; H -2.500 -2.107 -1.021"}}, {"species": "NH3", "name": "ammonia", "formula": "H3N", "smiles": "N", "spin": "singlet"}, {"species": "SrCp(NH2)", "name": "amido(cyclopentadienyl)strontium", "formula": "C5H7NSr", "spin": "singlet", "starts_relaxed": {"by the learned potential": 32, "by DFT, until clearly higher": 1}, "in_PBE0-D3(BJ)": {"bonds_to_the_centre": [{"ligand": "Cp", "count": 1, "binds": "by 5 of its 5 possible donor atoms", "distances_Å": {"Sr–C": [2.789, 2.791, 2.796, 2.8, 2.801]}, "sum_of_those_bonds'_orders": 0.33, "ligand's_intrinsic_charge_e": -0.96}, {"ligand": "NH2", "count": 1, "distances_Å": {"Sr–N": 2.307}, "bond_order": 0.4, "relaxed_force_constant_N_per_m": 161, "ligand's_intrinsic_charge_e": -0.94}], "angles_degrees": {"Cp–Sr–N": [177]}, "centre's_charge_e": {"intrinsic": 1.9, "Bader": 1.59}, "dipole_moment_D": 0.42, "highest_filled_level_eV": -5.41, "orbital_gap_eV": 4.27, "zero_point_energy_kJ_per_mol": 276.4, "entropy_at_298_K_J_per_mol_K": 397, "strongest_harmonic_infrared_bands_[cm⁻¹,km/mol]": [[295, 40], [450, 176], [468, 123], [771, 222], [1033, 53]], "atoms_Å": "Sr 0.000 0.000 0.000; C -0.882 2.511 0.833; C -1.749 2.170 -0.225; C -1.005 2.193 -1.423; C 0.321 2.552 -1.106; C 0.398 2.747 0.288; H -1.161 2.627 1.872; H -2.810 1.976 -0.139; H -1.397 2.025 -2.417; H 1.125 2.703 -1.814; H 1.271 3.076 0.836; N 0.569 -2.196 0.419; H 0.980 -2.581 1.263; H 0.469 -3.008 -0.183"}}, {"species": "CpH", "name": "cyclopentadiene", "formula": "C5H6", "smiles": "C1=CCC=C1", "spin": "singlet"}], "run_times": ["search over shapes, conformers and spins, with the learned potential OrbMol-v2, 4 runs (4 to 21 atoms): 11 to 96 s each on 4 vCPUs (AMD EPYC, Intel Xeon).", "PBE0-D3(BJ) relaxations and vibrations, in the DFT code, 2 runs (14 to 21 atoms): 128 to 288 s each on 8 vCPUs (AMD EPYC).", "single points in four functionals, with PBE0's charges and bond orders, in the DFT code, 3 runs (14 to 21 atoms): 127 to 225 s each on 8 vCPUs (AMD EPYC).", "PBE0-D3(BJ) relaxations and vibrations, in the DFT code, 2 runs (4 to 11 atoms): 7 to 23 s each on 4 vCPUs (AMD EPYC).", "single points in four functionals, with PBE0's charges and bond orders, in the DFT code, 3 runs (4 to 11 atoms): 7 to 40 s each on 4 vCPUs (AMD EPYC).", "PBE0 single points without and with spin–orbit coupling, in the DFT code, 3 runs (21 to 25 atoms): 17 to 29 s each on 8 vCPUs (AMD EPYC).", "CCSD(T) in a triple-zeta basis, and MP2 in a quadruple-zeta one, in the DFT code, 2 runs (21 atoms): 774 to 863 s each on 32 vCPUs (AMD EPYC).", "PBE0 single points without and with spin–orbit coupling, in the DFT code, 4 runs (4 to 14 atoms): 3 to 15 s each on 4 vCPUs (AMD EPYC).", "CCSD(T) in a triple-zeta basis, and MP2 in a quadruple-zeta one, in the DFT code, 2 runs (4 atoms): 3 to 4 s each on 4 vCPUs (AMD EPYC).", "CCSD(T) in a triple-zeta basis, and MP2 in a quadruple-zeta one, in the DFT code (14 atoms): 245 s on 16 vCPUs (AMD EPYC).", "CCSD(T) in a triple-zeta basis, and MP2 in a quadruple-zeta one, in the DFT code (11 atoms): 24 s on 8 vCPUs (AMD EPYC).", "search for the saddle point, with the learned potential OrbMol-v2 (25 atoms): 551 s on 4 vCPUs (AMD EPYC).", "PBE0-D3(BJ) saddle search and vibrations, in the DFT code (25 atoms): 185 s on 16 vCPUs (AMD EPYC).", "ωB97M-V saddle search, relaxations and vibrations, in the DFT code (25 atoms): 396 s on 16 vCPUs (AMD EPYC).", "single points in four functionals, with PBE0's charges and bond orders, in the DFT code (25 atoms): 145 s on 16 vCPUs (AMD EPYC).", "CCSD(T) in a triple-zeta basis, and MP2 in a quadruple-zeta one, in the DFT code (25 atoms): 47 s on one H200."]}